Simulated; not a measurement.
{"formula": "AlNb3(PO4)6", "space_group": "R3", "property": "spin–orbit splittings at the band edges", "method": {"name": "r²SCAN with spin–orbit coupling", "program": "dft", "known_error": "In our tests on 11 semiconductors with no atom heavier than tellurium, r²SCAN's split-off energies were typically 5% under the measured ones (in Carrier and Wei, arXiv:cond-mat/0403409), while its gaps are usually too narrow, and its spin splittings have had only one test against measurement (Sakano et al., arXiv:1205.3005)."}, "notes": ["The bands, and so the gap, were made self-consistent with spin–orbit coupling, with no atom moved.", "Coordinates of k are in the reciprocal axes of the conventional cell.", "The remaining notes are on the crystal's structure and ground state.", "In a wide-gap oxide of Ti, V, Nb, Ta, Mo or W, the gap in r²SCAN is typically 0 to 15% below the measured edge of absorption, by our tests."], "structure": {"cell": {"a": 8.595, "c": 22.054}, "sites": [["Al", "3a", 0, 0, 0.0007], ["Nb", "3a", 0, 0, 0.2183], ["Nb", "3a", 0, 0, 0.4995], ["Nb", "3a", 0, 0, 0.7163], ["P", "9b", 0.0046, 0.728, 0.1048], ["P", "9b", 0.015, 0.2958, 0.6089], ["O", "9b", 0.0182, 0.1979, 0.2658], ["O", "9b", 0.0413, 0.8443, 0.0506], ["O", "9b", 0.0322, 0.2003, 0.5522], ["O", "9b", 0.036, 0.8299, 0.764], ["O", "9b", 0.1645, 0.697, 0.116], ["O", "9b", 0.1664, 0.4679, 0.3297], ["O", "9b", 0.164, 0.6919, 0.8302], ["O", "9b", 0.1802, 0.4722, 0.6181]], "relaxed_in": "r²SCAN", "starting_structure": "a calculated one from the Materials Project"}, "values": {"r²SCAN_gap_without_the_coupling_eV": 3.4, "r²SCAN_gap_with_the_coupling_eV": 3.39, "valence_top_at": "Γ", "conduction_bottom_at": "near k = (0.04, 0, 1.42)", "valence_spin_splitting_meV": 0, "valence_spin_splitting_coefficient_α_eV_Å": "under 0.05", "conduction_spin_splitting_meV": 4, "conduction_spin_splitting_coefficient_α_eV_Å": 0.05}, "ground_state": {"method": "r²SCAN", "program": "dft", "energy_above_hull_meV_per_atom": 0, "magnetic_order": "none"}, "notes_on_the_results": {"notes": ["Without the coupling, the valence edge at Γ has three levels within 61 meV. With it, the second pair of levels there lies 55 meV lower than the first, and the third 69 meV lower. The closest fit to one threefold level has a split-off energy of 19 meV. That doesn't count as a value, since unrelated levels can fit so small an energy by chance.", "Without the coupling, the conduction edge isn't a threefold level that lies clear of the other bands, so it gets no split-off energy.", "Spins at the valence edge: the band's two branches lie within 1 meV of each other. Near Γ they have no splitting that is linear in k, or one with a coefficient under 0.05 eV Å. The fit gives about 0.009, which is too small to be resolved here.", "Spins at the conduction edge: the band's two branches lie 3.6 meV apart. The edge lies 0.042 Å⁻¹ from the zone-boundary point k = (0, 0, 1.5), where time reversal makes them meet, and under 1 meV lower than the band there. Near that point they part by 2αk, with a linear coefficient α of 0.05 eV Å across [0 0 1] and next to nothing along it. The spins point towards the point or away from it, in a radial pattern. Their component along any one axis makes up at most 49% of their squared length, with each direction of k weighted by its splitting squared. Rashba's pattern makes up 0% of the spins' squared length, with the same weights."]}, "run_times": {"this_property": ["r²SCAN+SOC single point with band energies (34 atoms, 25 k-points, with a search for the band edges over many further k-points): 2.2 min on 16 vCPUs (AMD EPYC)."]}}